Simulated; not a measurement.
{"formula": "VCrGeC", "space_group": "P-3m1", "property": "magnetic moments under pressure", "method": {"name": "r²SCAN, from cells of slightly less and more volume with the shape and atoms relaxed, at 0 K", "program": "dft", "known_error": "In our tests of r²SCAN on three strongly magnetic metals, the net moment's fall with pressure was within 12% of the measured one in two of them, but three times too small in YFe₂, and in 29 crystals whose d ln m/d ln V was 1 or more, another meta-GGA found no magnetic order in half, and typically differed by a factor of two in the rest."}, "notes": ["The remaining notes are on the crystal's structure and ground state.", "r²SCAN puts the magnetic metals Cr, Fe and Co too low in energy beside many of their compounds, so one that has been made can seem unstable, most of all where that element is among its competing phases.", "r²SCAN can give a metal moments that are too large, or that the real one lacks, and can choose the wrong order."], "structure": {"cell": {"a": 2.999, "c": 12.213}, "sites": [["V", "2d", "1/3", "2/3", 0.0876], ["Cr", "2d", "1/3", "2/3", 0.4155], ["Ge", "2d", "1/3", "2/3", 0.7507], ["C", "1a", 0, 0, 0], ["C", "1b", 0, 0, 0.5]], "relaxed_in": "r²SCAN", "starting_structure": "a calculated one from the Materials Project"}, "values": {"log_moment_slope_with_log_volume": 1.22, "hydrostatic_bulk_modulus_GPa": 170}, "ground_state": {"method": "r²SCAN", "program": "dft", "energy_above_hull_meV_per_atom": 18, "magnetic_order": "antiferromagnetic"}, "notes_on_the_results": {"notes": ["With 2% less and more volume (steps of 0.02 in ln V), and the shape and atoms relaxed, in the same magnetic order, the pressure changes by +3.55 and −3.25 GPa, which is a bulk modulus of 170 GPa. Each 1% of volume changes a by 0.34% and c by 0.31%.", "The integral of the spin density's size, which is 0.68 μB per atom, changes by −2.54% when squeezed and by +2.35% when stretched, so d ln m/d ln V is 1.22."]}, "run_times": {"this_property": ["r²SCAN relaxation in a fixed cell, 5 runs (16 atoms, 576 k-points, spin-polarised): from 19 s (2 steps) to 42 s (4 steps) on 16 vCPUs (AMD EPYC), summing to 2.8 min."]}}